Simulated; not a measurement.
{"formula": "CsC10", "space_group": "Im-3", "property": "relaxed structure and formation energy", "method": {"name": "r²SCAN", "program": "dft", "known_error": "On alloys and other crystals with few anions or none in our tests, it missed measured formation enthalpies by 0.05 eV per atom and volumes by 1.5% on average. Its competing phases and elements may have used any of our builds. Put on one zero, their energies agreed within 0.13 meV per atom in nine of ten, but about one magnetic run in fifty ended in another state."}, "notes": ["A learned potential took the relaxation's first steps, and DFT finished it. No distortion of lower symmetry was looked for, except any that an order of spins or orbitals brings, so the crystal may be unstable against one.", "The hull is built from a list of measured and predicted phases of these elements, in the same method. Most of those were relaxed by a learned potential and then loosely by DFT, which in a few left the potential's cell as it was.", "A label such as C1 counts that element's sites, in the structure's order.", "The formation energy is relative to bcc Cs and graphite.", "Our list of phases has no other structure of this formula, so none was compared."], "structure": {"cell": {"a": 11.861}, "sites": [["Cs", "12e", 0.2222, 0, 0.5], ["C", "24g", 0, 0.06, 0.2937], ["C", "48h", 0.0607, 0.2185, 0.1949], ["C", "48h", 0.0984, 0.1206, 0.2559]], "relaxed_in": "r²SCAN", "before_relaxation": {"source": "a measured one from the Crystallography Open Database", "space_group": "Im-3", "cell": {"a": 11.79}, "sites": [["Cs", "12e", 0.2219, 0, 0.5], ["C", "24g", 0, 0.0611, 0.2968], ["C", "48h", 0.0611, 0.2212, 0.1978], ["C", "48h", 0.0989, 0.1222, 0.259]]}}, "values": {"formation_energy_eV_per_atom": 0.184, "energy_above_hull_meV_per_atom": 249, "cohesive_energy_eV_per_atom": 6.8, "band_gap_eV": 0.79, "gap_is_direct": true, "least_direct_gap_eV": 0.79, "density_g_per_cm3": 3.02, "volume_Å3_per_atom": 12.64, "magnetic_order": "none", "dimensions_of_bonding": 3, "is_polar": false, "nearest_neighbours_Å": {"C–C": 1.42, "Cs–C": 3.43}, "neighbours": {"Cs": "22 C at 3.43 to 3.76 Å", "C1": "3 C (1 at 1.42 and 2 at 1.44 Å) and 3 Cs (1 at 3.56 and 2 at 3.67 Å)", "C2": "3 C (1 at 1.42 and 2 at 1.44 Å) and 2 Cs at 3.43 and 3.76 Å", "C3": "3 C (1 at 1.42 and 2 at 1.44 Å) and 2 Cs at 3.55 and 3.64 Å"}, "lowest_mixture_of_other_formulas": [{"formula": "CsC8", "space_group": "Fddd", "share_of_atoms": 0.818, "formation_energy_eV_per_atom": -0.08, "structure_is_by_analogy": true}, {"formula": "C", "share_of_atoms": 0.182}], "energy_above_that_mixture_meV_per_atom": 249}, "measured": ["Measured at an unlisted temperature: a = 11.790 Å (Zhou and Cox, Journal of Physics and Chemistry of Solids 53, 1373, 1992; COD 1540769). The relaxed volume is 1.8% larger. In the measured cell, the relaxed fractional coordinates put every atom within 0.05 Å of its measured place.", "Measured: density 3.08 g/cm³ (bcc, powder, X-ray Rietveld refinement).", "Measured: volume 12.42 Å³/atom (diffraction)."], "notes_on_the_results": {"notes": ["The relaxed crystal is itself among the listed phases, one from the Materials Project, and the Materials Project or the COD lists a sample in its space group.", "No moments survive from a start with parallel spins.", "The band gap is direct, at Γ. The valence bands are as high at a point near k = (0.17, 0.11, 0.14), to within 0.01 eV. Here k is in the reciprocal axes of the conventional cell.", "At its size, the gap in r²SCAN is typically 20 to 40% too narrow, by our tests, and can be under half the real one."]}, "run_times": {"relaxation_and_ground_state": ["The learned potential PET-MAD, first guess at the structure, which DFT may not use (66 atoms): 20 s on 4 vCPUs (AMD EPYC).", "r²SCAN single point, 2 runs (66 atoms): 10 s (3×3×3 k-mesh, spin-polarised) and 11 s (4×4×4 k-mesh) on 16 vCPUs (AMD EPYC).", "r²SCAN relaxation (66 atoms, 3×3×3 k-mesh, 6 steps): 15 s on 16 vCPUs (AMD EPYC).", "r²SCAN single point with band energies, 3 runs (66 atoms, 3×3×3 k-mesh): from 14 s (bands at 21 k-points) to 20 s (bands at 29 k-points) on 16 vCPUs (AMD EPYC), summing to 49 s.", "Together these used 24 vCPU-minutes."]}}